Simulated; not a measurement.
{"title": "A matched pair for the selective deposition of HfO₂: Hf(MeCp)₂Me(OMe), with aniline as the inhibitor, on Ru(0001) and on HfO₂", "precursor": "Hf(MeCp)₂Me(OMe) [methoxo(methyl)bis(methylcyclopentadienyl)hafnium]", "inhibitor": "aniline", "co-reactant": "H₂O [water]", "series": ["Selective deposition: each precursor, after aniline, on two surfaces. The first is bare Ru(0001), and the second is amorphous HfO₂ with 6.7 OH per nm²", "Selective deposition: Hf(MeCp)₂Me(OMe) [methoxo(methyl)bis(methylcyclopentadienyl)hafnium], after each inhibitor, on two surfaces. The first is bare Ru(0001), and the second is amorphous HfO₂ with 6.7 OH per nm²"], "method": "Plane-wave PAW DFT, on periodic slabs. Learned potentials quenched any glass and proposed the poses and paths, and r²SCAN+rVV10 refined the lowest, so it gives the structures, bond lengths and charges. The other functionals' energies are single points on those structures, with hybrids only where the slab has a gap. A lower pose or path may exist, and only a few sorts of first reaction were searched. On a layer those were up to three sorts at what is left of the surface, and one attack on the inhibitor.", "known_errors": "Such calculations failed our test of whether they predict a measured selectivity. A kinetic rule, which we fixed beforehand, turned their energies into a call of growth on one surface, on the other, or with no selectivity. It was right for 22 of 50 published cases (44%), where always saying “no selectivity” is right for 25. Of the 25 selective cases it got 6 and had 3 backwards, and it called 9 of the other 25 selective. Where all the functionals agreed it was right for 19 of 38. On 24 further cases it got 11, as does that same guess. This tests the slabs, the energies and that rule together, and says nothing of any one energy's accuracy. The simpler comparisons of rates that are given here weren't tested themselves, and neither they nor the methods' agreement should be read as a forecast of whether or where a film grows. Each surface is one small, ideal patch, which is taken to stay as it is. A rate is that of the most reactive site that was found, however scarce, so a face with few such sites can seem as reactive as one with many. Steps, grain boundaries, dirt, later reactions, the precursor's decomposition in the gas and the growth of nuclei are left out, so a ratio of first steps' rates isn't a film's selectivity. This method's transition states missed our check against measurements: r²SCAN+rVV10 put 18 of 19, mostly of small molecules on silicon and metals, lower against the gas than experiments do, and was off by 0.38 eV on average (76% of their mean size, or 3.7 decades in a rate at 250 °C), and rev-vdW-DF2 by 0.30 eV (59%). A second check judged r²SCAN+rVV10's mean errors by pass marks that we fixed beforehand. Its measurements are mostly of small molecules, and its desorptions mostly of weakly bound ones, near 200 K. The 55 free-energy barriers to desorption from metals were 22% off, mostly too high, which passes, but is no better than guessing one value for all (rev-vdW-DF2 was 30% off, mostly too low, and misses). Without Au and Ag r²SCAN+rVV10's error is 32%, which would miss. The 31 on bare oxides and graphite were 18% off, which passes (rev-vdW-DF2 was 29% off, and misses). The 20 prefactors of desorption were 1.5 decades off, mostly too high, which only just passes, but is no better than guessing one value for all. The 16 free-energy barriers to a first reaction on metals were 26% off, mostly too low, which misses (rev-vdW-DF2 was 26% off, mostly too low, and misses). The 14 free-energy barriers to a layer's decomposition on metals were 51% off, mostly too high, which misses, and is no better than guessing one value for all (rev-vdW-DF2 was 50% off, and misses). The worst was four times too high, in a perfect layer that left its fragments no free site, and 3 more layers gave no value. The 10 chances that a precursor reacts at a collision were 4.2 decades off, too high in 8, which misses, and is no better than guessing one value for all (rev-vdW-DF2 was 4.0 decades off, too high in 8, and misses). About half of those references are our estimates from the dose that saturates a face, whereas the calculation is for its best site. The 12 chances that H₂ or CH₄ reacts at a collision with a metal were 1.6 decades off, too high in 12, which passes (rev-vdW-DF2 was 1.0 decades off, too high in 10, and passes). The 43 full layers' densities were 27% off, which misses. On metals the outcome was right for 42 of 43 molecules that react on heating, and 18 of 27 that leave whole, which misses. Another 5 of its slowest cases hadn't ended. No rate was checked for a precursor of Mo, Ru or Hf, on a native oxide, or for any precursor on a layer.", "definitions": "Energies are electronic ones, in eV, with no zero-point term. A binding energy, a top and a reaction energy count from the surface and the molecule apart, and are negative where they lie lower. A reaction's top is its highest saddle, or what stands in for one, and its products may lie higher still. Its barrier is that top above the whole molecule's bound state, as it's given. No barrier was searched between that state and the gas or a path's start, so the desorption barrier is taken as the binding's size. A reaction's values are those of the site where its path was followed, and its product may lie lower at another. A table of the fastest reaction's rates takes each method's own fastest at each temperature. But on a layer each reaction's way in from the gas was followed too, and gives the top where it's the harder step. A layer's loss counts from the intact layer, with any co-reactant apart. It's that of one of the better-held molecules, so a weaker one may go sooner, and the last ones later. A method that has no value for it is given r²SCAN+rVV10's in the fates. Those and the uptakes are a freshly dosed layer's, before any co-reactant. A star marks what is bound to the surface, and ·H a molecule or ligand that has taken up a hydrogen.", "rates": {"about": "Rates are by transition-state theory, from each named method's energies on r²SCAN+rVV10's structures, with a value for each temperature. The spread is the range of the methods' logarithms. rev-vdW-DF2 and optB88-vdW are close kin, so their agreement shows little. Gases are ideal, with their translation, rigid rotation, symmetry number and spin. Calculated vibrations are r²SCAN+rVV10's harmonic ones, of the whole molecule and of the surface's light atoms that it engages. A small imaginary one counts as real, and any under 50 cm⁻¹ is raised to that. Estimated vibrations come from a rule of ours, which turns a gas's rigid motions into soft vibrations and is fitted to calculated ones, so their prefactors are only typical ones. On 919 calculated states, most of them outside that fit, it misses the free energy's thermal part by 12% on average (about 13-fold in a rate at 280 °C), and by far more with bulky ligands, so it's shifted to match a like calculated state where there is one. For a bulky precursor that is bonded or reacting on an insulator's layer, that shift instead comes from fits of ours to how tightly its structure is held, made on about 4,000 calculated states. With each face left out in turn, they miss those states' thermal part by 5% on average (about threefold in a rate at 250 °C). They're less sure in the most crowded states, and at a top that is no saddle. On a conductor's layer the same fits are used, and are less sure, since they were made on insulators. They're corrected there by half of their mean miss on the clean face, for that precursor or else for others. Every site is taken to cover 0.2 nm², to match the calculated one, to ignore its neighbours and to trap each molecule that strikes it while it's empty. Desorption follows from that by detailed balance. “At once” marks a constant over kT/h, about 10¹³ s⁻¹, where this theory fails and no spread is given. A reaction's rate is how fast an unreacted site is converted for good, if that were its only reaction. A product can fall back until its by-product leaves, or until a further step uses it up, which is assumed to take a second. Only the time that a site spends unreacted is counted, so a rate can exceed that step's. A layer's group that leaves as a molecule counts as lost only once it's in the gas. An H atom that splits off an arriving molecule on a metal is assumed not to return. The rate includes the wait for a molecule, so it can't exceed the collisions, and methods that all reach that limit may still differ on the barrier. Tunnelling, other conformers and a weakly bound molecule's free gliding are left out, so the spread isn't the whole error. These are single steps on an ideal face, and not rates of growth.", "celsius": [150, 250, 350], "pressures_Pa": {"precursor": 10, "inhibitor": 100, "co-reactant": 100}}, "surfaces": {"Ru(0001)": {"is": "bare Ru(0001)", "work_function_eV": {"r²SCAN+rVV10": 5.15}}, "HfO₂": {"is": "amorphous HfO₂ with 6.7 OH per nm²", "note": "This is one patch of 1.2 nm² of one glass, whose sites differ from each other and from other patches'.", "slab's_band_edges_from_the_vacuum_eV": {"r²SCAN+rVV10": {"highest_filled": -5.69, "lowest_empty": -1.4}, "HSE06-D3(BJ)": {"highest_filled": -6.39, "lowest_empty": -1.07}}}}, "precursor_on_the_clean_surfaces": {"Ru(0001)": {"cell": "1.01 nm², 64 atoms before the gas, 3×3 k-points and 540 eV", "doubts": ["Some of these results are doubtful; see the notes after them."], "whole_molecule": {"held_by": "2 bonds between its Hf and the face's Ru, 4 bonds between its C and the face's Ru, 1 bond between its H and the face's Ru and 1 bond between its O and the face's Ru", "shortest_distances_Å": {"its Hf to the face's Ru": 2.86, "its C to the face's Ru": 2.14, "its H to the face's Ru": 1.84}, "its_most_stretched_bond": "Hf–C, by 27%", "bader_charge_of_the_bound_molecule_e": -0.1, "binding_energy_eV": {"r²SCAN+rVV10": -2.46, "rev-vdW-DF2": -1.85, "optB88-vdW": -1.74, "spread": "0.72 eV (29%)"}, "vibrations": "calculated", "desorption": {"log10_prefactor_per_second_at_250_C": 21.5, "log10_rate_constant_per_second": {"r²SCAN+rVV10": [-8.8, -3.0, 1.0], "rev-vdW-DF2": [2.9, 5.9], "optB88-vdW": [-0.1, 4.0, 6.8]}}}, "fastest_reaction_by_r²SCAN+rVV10_at_250_C": {"equation": "Hf(MeCp)₂Me(OMe) → C₁₄H₁₉HfO* + H*, by C–H scission", "doubts": ["Some of these results are doubtful; see the notes after them."], "sort": "scission of one of its C–H bonds", "lengths_at_its_top_Å": {"C–H, parting": 1.51}, "bader_charge_of_the_gas's_atoms_at_its_end_e": -0.52, "reaction_energy_eV": {"r²SCAN+rVV10": -3.2, "rev-vdW-DF2": -2.58, "optB88-vdW": -2.44, "spread": "0.76 eV (24%)"}, "vibrations": "calculated", "log10_prefactor_per_second_at_250_C": 13.2, "notes_on_the_results": {"doubts": ["On its path the molecule comes near its periodic image, so the values include that contact."]}}, "other_reactions": [{"equation": "Hf(MeCp)₂Me(OMe) → Hf(MeCp)₂(OMe)* + Me*", "no_result": "DFT followed it, but its top, its product or its rate was unsound, so its values are left out. As calculated it wasn't clearly faster than those that are given, though it might be."}], "notes_on_the_results": {"doubts": ["The bound molecule comes within 2.8 Å of its periodic image, so its energy includes that contact.", "The bound molecule has a bond far longer than in the gas (Hf–C, by 27%), so it's only loosely called whole."]}}}, "inhibitor_on_the_clean_surfaces": {"Ru(0001)": {"cell": "1.01 nm², 64 atoms before the gas, 3×3 k-points and 510 eV", "whole_molecule": {"held_by": "3 bonds between its C and the face's Ru and 1 bond between its N and the face's Ru", "shortest_distances_Å": {"its C to the face's Ru": 2.15, "its N to the face's Ru": 2.21}, "its_most_stretched_bond": "C–C, by 4%", "bader_charge_of_the_bound_molecule_e": -0.29, "binding_energy_eV": {"r²SCAN+rVV10": -3.48, "rev-vdW-DF2": -3.03, "optB88-vdW": -2.75, "spread": "0.73 eV (21%)"}, "vibrations": "calculated", "desorption": {"log10_prefactor_per_second_at_250_C": 19.0, "log10_rate_constant_per_second": {"r²SCAN+rVV10": [-22.2, -14.3, -8.9], "rev-vdW-DF2": [-16.8, -10.0, -5.3], "optB88-vdW": [-13.5, -7.2, -3.0], "spread": [8.7, 7.1, 5.9]}}}, "fastest_reaction_by_r²SCAN+rVV10_at_250_C": {"equation": "aniline → NHPh* + H*, by N–H scission", "doubts": ["Some of these results are doubtful; see the notes after them."], "sort": "scission of its N–H bond", "lengths_at_its_top_Å": {"N–H, parting": 1.45}, "bader_charge_of_the_gas's_atoms_at_its_end_e": -1.01, "reaction_energy_eV": {"r²SCAN+rVV10": -3.47, "rev-vdW-DF2": -3.03, "optB88-vdW": -2.73, "spread": "0.74 eV (21%)"}, "vibrations": "calculated and estimated", "log10_prefactor_per_second_at_250_C": 13.3, "notes_on_the_results": {"doubts": ["By r²SCAN+rVV10 at 250 °C its H could return within a second, so its rate holds only if that H is carried off.", "Its reaction energy is that of a lower form of the product, to which no way was calculated."]}}, "other_reactions": [{"equation": "aniline → C₆H₆N* + H*, by C–H scission", "r²SCAN+rVV10": {"reaction_energy_eV": -3.14}}]}, "HfO₂": {"cell": "1.19 nm², 105 atoms before the gas, 1×1 k-points and 540 eV", "whole_molecule": {"held_by": "1 bond between its N and the face's Hf and 1 hydrogen bond between its H and the face's O", "shortest_distances_Å": {"its N to the face's Hf": 2.45, "its H to the face's O": 1.93}, "bader_charge_of_the_bound_molecule_e": 0.05, "binding_energy_eV": {"r²SCAN+rVV10": -1.4, "rev-vdW-DF2": -1.18, "optB88-vdW": -1.42, "HSE06-D3(BJ)": -1.54}, "vibrations": "calculated", "desorption": {"log10_prefactor_per_second_at_250_C": 18.3, "log10_rate_constant_per_second": {"r²SCAN+rVV10": [3.1, 6.0, 8.0], "rev-vdW-DF2": [5.7, 8.1, 9.7], "optB88-vdW": [2.8, 5.8, 7.8], "HSE06-D3(BJ)": [1.4, 4.7, 6.9], "ωB97M-V": [1.9, 5.1, 7.2], "spread": [4.3, 3.4, 2.8]}}}, "fastest_reaction_by_r²SCAN+rVV10_at_250_C": {"equation": "OH* + aniline → NHPh* + H₂O", "sort": "condensation of its N–H with the face's O–H group", "lengths_at_its_top_Å": {"N–H, parting": 1.44, "H–O, forming": 1.11, "Hf–N, forming": 2.28}, "reaction_energy_with_the_by_product_in_the_gas_eV": {"r²SCAN+rVV10": 0.28, "rev-vdW-DF2": 0.39, "optB88-vdW": 0.29, "HSE06-D3(BJ)": 0.1, "ωB97M-V": 0.25, "spread": "0.29 eV (104%)"}, "desorption_barrier_of_the_by_product_eV": {"r²SCAN+rVV10": 0.63, "rev-vdW-DF2": 0.58, "optB88-vdW": 0.65, "HSE06-D3(BJ)": 0.58, "ωB97M-V": 0.6, "spread": "0.07 eV (11%)"}, "vibrations": "calculated", "log10_prefactor_per_second_at_250_C": 13.2}, "other_reactions": [{"equation": "aniline → aniline*, which only swaps a proton with the face", "doubts": ["Some of these results are doubtful; see the notes after them."], "r²SCAN+rVV10": {"reaction_energy_eV": -1.37}, "notes_on_the_results": {"doubts": ["At 250 °C its product mostly falls back.", "Its saddle is very loose, or another motion's.", "Bonds other than its own changed too, and the energies include that.", "Its product is the whole molecule again, so its energy is no scission's, and its rate is only that of the swap."]}}]}}, "inhibitor_layers": {"Ru(0001)": {"form": "a layer of C₆H₆N from aniline, held by N–Ru and C–Ru bonds (aniline → C₆H₆N* + ½ H₂)", "molecules_in_the_cell": 3, "molecules_per_nm2": 1.9, "height_Å": 2.6, "bonds_to_the_face": {"N–Ru": {"for_each_molecule": 1.0, "mean_Å": 2.14}, "C–Ru": {"for_each_molecule": 4.7, "mean_Å": 2.28}}, "share_of_the_face_hidden_from_above": 0.74, "widest_opening_from_above_Å": 3.6, "widest_opening_with_one_missing_Å": 6.8, "energy_of_adding_the_first_eV": {"r²SCAN+rVV10": -2.85, "rev-vdW-DF2": -2.47, "optB88-vdW": -2.26, "spread": "0.59 eV (21%)"}, "loss_by_H₂O": {"equation": "C₆H₆N* + H₂O → aniline + OH*", "doubts": ["Some of these results are doubtful; see the notes after them."], "note": "In r²SCAN+rVV10 its top is crossed far faster than this, and the rate is set by the escape of what leaves.", "reaction_energy_with_the_by_product_adsorbed_eV": {"rev-vdW-DF2": -0.86, "optB88-vdW": -0.87}, "reaction_energy_with_the_by_product_in_the_gas_eV": {"r²SCAN+rVV10": 2.12, "rev-vdW-DF2": 1.84, "optB88-vdW": 1.59, "spread": "0.53 eV (25%)"}, "the_same_with_the_product_settled_to_a_lower_form_which_the_rates_do_not_use_eV": {"r²SCAN+rVV10": 1.93, "rev-vdW-DF2": 1.71}, "vibrations": "calculated", "notes_on_the_results": {"doubts": ["The layer is crowded, in that its weakest molecule gains 0.5 eV less than a lone one in r²SCAN+rVV10. Any one molecule's loss can relieve that, so a fast loss may only thin the layer."]}}}, "HfO₂": {"form": "a layer of C₆H₆N from aniline, held by N–Hf bonds, in place of some of the face's OH (aniline + OH* → C₆H₆N* + H₂O)", "molecules_in_the_cell": 5, "molecules_per_nm2": 4.2, "height_Å": 4.2, "bonds_to_the_face": {"N–Hf": {"for_each_molecule": 1.6, "mean_Å": 2.26}}, "share_of_the_face_hidden_from_above": 0.95, "widest_opening_from_above_Å": 1.2, "widest_opening_with_one_missing_Å": 2.3, "face's_protons_left_in_the_cell": {"O–H": 3}, "energy_of_adding_the_first_eV": {"r²SCAN+rVV10": 0.23, "rev-vdW-DF2": 0.34, "optB88-vdW": 0.24, "HSE06-D3(BJ)": 0.04, "ωB97M-V": 0.19, "spread": "0.30 eV (130%)"}, "loss_by_heat": {"equation": "C₆H₆N* + H* → aniline", "doubts": ["Some of these results are doubtful; see the notes after them."], "reaction_energy_with_the_by_product_in_the_gas_eV": {"r²SCAN+rVV10": 1.11, "rev-vdW-DF2": 0.84, "optB88-vdW": 1.06, "HSE06-D3(BJ)": 1.26, "ωB97M-V": 1.13, "spread": "0.42 eV (38%)"}, "vibrations": "calculated and estimated", "log10_rate_per_molecule_per_second": {"r²SCAN+rVV10": [4.8, 6.9], "rev-vdW-DF2": [4.3, 6.7, 8.0], "optB88-vdW": [0.9, 4.2, 6.4], "HSE06-D3(BJ)": [0.2, 3.6, 5.9], "ωB97M-V": [0.3, 3.7, 6.0]}, "notes_on_the_results": {"doubts": ["A stretch of its way has no located saddle, and a higher one may lie there.", "Its top has no imaginary vibration among the atoms that were moved, so it's very flat, or needs more of the face to move.", "The layer is crowded, in that its weakest molecule gains 0.5 eV less than a lone one in r²SCAN+rVV10. Any one molecule's loss can relieve that, so a fast loss may only thin the layer."]}}, "loss_by_H₂O": {"equation": "C₆H₆N* + H₂O → aniline + OH*", "doubts": ["Some of these results are doubtful; see the notes after them."], "reaction_energy_with_the_by_product_in_the_gas_eV": {"r²SCAN+rVV10": -0.2, "rev-vdW-DF2": -0.23, "optB88-vdW": -0.03, "HSE06-D3(BJ)": 0.04, "ωB97M-V": -0.04, "spread": "0.27 eV (135%)"}, "vibrations": "calculated", "notes_on_the_results": {"doubts": ["A stretch of its way has no located saddle, and a higher one may lie there.", "One of its bonds parts where no saddle was located, so its saddle is that of another stage.", "The layer is crowded, in that its weakest molecule gains 0.5 eV less than a lone one in r²SCAN+rVV10. Any one molecule's loss can relieve that, so a fast loss may only thin the layer."]}}, "notes_on_the_results": {"doubts": ["At 200 °C, with the inhibitor at 100 Pa and what it gives off at 0.1 Pa, this layer's free energy is about 1.2 eV a cell above that of the clean face, by r²SCAN+rVV10 and a lone molecule's thermal terms. So it would fill only with more of the inhibitor, or less of that gas."]}}}, "precursor_on_a_full_layer": {"Ru(0001)": {"cell": "1.57 nm², with 139 atoms in the slab and its layer, 2×2 k-points and a cutoff of 540 eV", "not_searched": ["The products of scission of its Hf–Me bond didn't keep their bonds as DFT relaxed them."], "whole_molecule": {"held_by": "no bond or hydrogen bond, going by distances", "shortest_distances_Å": {"its H to the face's Ru": 2.69}, "height_of_its_Hf_above_the_undisturbed_layer's_highest_heavy_atom_Å": 3.1, "bader_charge_of_the_bound_molecule_e": -0.05, "binding_energy_eV": {"r²SCAN+rVV10": -1.11, "rev-vdW-DF2": -0.9, "optB88-vdW": -1.2, "spread": "0.30 eV (27%)"}, "vibrations": "estimated", "desorption": {"log10_prefactor_per_second_at_250_C": 18.8, "log10_rate_constant_per_second": {"r²SCAN+rVV10": [6.8, 9.1, 10.7], "rev-vdW-DF2": [9.3, 11.1, 12.3], "optB88-vdW": [5.7, 8.2, 9.9], "spread": [3.6, 2.9, 2.4]}}}, "fastest_reaction_by_r²SCAN+rVV10_at_250_C": {"equation": "Hf(MeCp)₂Me(OMe) → C₁₄H₁₉HfO* + H*, by C–H scission", "doubts": ["Some of these results are doubtful; see the notes after them."], "sort": "scission of one of its C–H bonds", "lengths_at_its_top_Å": {"C–H, parting": 1.49}, "reaction_energy_eV": {"r²SCAN+rVV10": -1.42, "rev-vdW-DF2": -1.02, "optB88-vdW": -1.12, "spread": "0.40 eV (28%)"}, "vibrations": "estimated", "log10_prefactor_per_second_at_250_C": 11.5, "notes_on_the_results": {"doubts": ["By r²SCAN+rVV10 at 250 °C its H could return within a second, so its rate holds only if that H is carried off."]}}, "other_reactions": [{"equation": "[C₆H₆N]* + Hf(MeCp)₂Me(OMe) → Me* + [C₆H₆N]Hf(MeCp)₂(OMe)*, where the inhibitor's group is in square brackets", "r²SCAN+rVV10": {"reaction_energy_eV": -1.65}, "notes_on_the_results": {"doubts": ["At 250 °C its product mostly falls back."]}}]}, "HfO₂": {"note": "These take the layer as given, though r²SCAN+rVV10 doesn't show it to stay at 150 or 250 or 350 °C.", "cell": "1.19 nm², with 160 atoms in the slab and its layer, 1×1 k-points and a cutoff of 540 eV", "not_searched": ["The clean face's reaction Hf(MeCp)₂Me(OMe) → Hf(MeCp)₂(OMe)* + Me* wasn't searched here."], "whole_molecule": {"held_by": "no bond or hydrogen bond, going by distances", "shortest_distances_Å": {"its Hf to an inhibitor's H": 3.28}, "height_of_its_Hf_above_the_undisturbed_layer's_highest_heavy_atom_Å": 1.6, "bader_charge_of_the_bound_molecule_e": -0.01, "binding_energy_eV": {"r²SCAN+rVV10": -0.81, "rev-vdW-DF2": -0.69, "optB88-vdW": -1.01, "HSE06-D3(BJ)": -0.86, "ωB97M-V": -0.94, "spread": "0.32 eV (40%)"}, "vibrations": "estimated", "desorption": {"log10_prefactor_per_second_at_250_C": 18.8, "log10_rate_constant_per_second": {"r²SCAN+rVV10": [10.5, 12.1, "at once"], "rev-vdW-DF2": [11.8, "at once", "at once"], "optB88-vdW": [8.0, 10.1, 11.5], "HSE06-D3(BJ)": [9.9, 11.6, 12.7], "ωB97M-V": [8.9, 10.8, 12.1], "spread": [3.8, null, null]}}}}}, "precursor_on_a_layer_with_one_molecule_missing": {"Ru(0001)": {"cell": "1.57 nm², with 126 atoms in the slab and its layer, 2×2 k-points and a cutoff of 540 eV", "not_searched": ["No further reaction was searched, since in the learned potential the precursor reacts freely with the face itself."], "whole_molecule": {"held_by": "bonding of its C to the face's Ru", "shortest_distances_Å": {"its C to the face's Ru": 2.16}, "height_of_its_Hf_above_the_undisturbed_layer's_highest_heavy_atom_Å": 2.2, "bader_charge_of_the_bound_molecule_e": -0.25, "binding_energy_eV": {"r²SCAN+rVV10": -1.75, "rev-vdW-DF2": -1.39, "optB88-vdW": -1.38, "spread": "0.37 eV (21%)"}, "vibrations": "estimated", "desorption": {"log10_prefactor_per_second_at_250_C": 19.8, "log10_rate_constant_per_second": {"r²SCAN+rVV10": [-0.5, 3.4, 6.0], "rev-vdW-DF2": [3.8, 6.8, 8.9], "optB88-vdW": [4.0, 7.0, 9.1], "spread": [4.5, 3.6, 3.1]}}}, "fastest_reaction_by_r²SCAN+rVV10_at_250_C": {"equation": "Hf(MeCp)₂Me(OMe) → C₁₄H₁₉HfO* + H*, by C–H scission", "doubts": ["Some of these results are doubtful; see the notes after them."], "sort": "scission of one of its C–H bonds", "lengths_at_its_top_Å": {"C–H, parting": 1.54}, "reaction_energy_eV": {"r²SCAN+rVV10": -2.42, "rev-vdW-DF2": -1.93, "optB88-vdW": -1.94, "spread": "0.49 eV (20%)"}, "vibrations": "estimated", "log10_prefactor_per_second_at_250_C": 10.8, "notes_on_the_results": {"doubts": ["Its saddle wasn't followed down to the reactants and the products.", "Other bonds changed too, or an inhibitor was pushed up, and the energies include that."]}}}, "HfO₂": {"note": "These take the layer as given, though r²SCAN+rVV10 doesn't show it to stay at 150 or 250 or 350 °C.", "cell": "1.19 nm², with 149 atoms in the slab and its layer, 1×1 k-points and a cutoff of 540 eV", "not_searched": ["The clean face's reaction Hf(MeCp)₂Me(OMe) → Hf(MeCp)₂(OMe)* + Me* wasn't searched here."], "whole_molecule": {"held_by": "no bond or hydrogen bond, going by distances", "shortest_distances_Å": {"its C to an inhibitor's H": 2.48}, "height_of_its_Hf_above_the_undisturbed_layer's_highest_heavy_atom_Å": 0.6, "bader_charge_of_the_bound_molecule_e": -0.02, "binding_energy_eV": {"r²SCAN+rVV10": -0.91, "rev-vdW-DF2": -0.73, "optB88-vdW": -1.13, "HSE06-D3(BJ)": -0.99, "ωB97M-V": -1.11, "spread": "0.40 eV (44%)"}, "vibrations": "estimated", "desorption": {"log10_prefactor_per_second_at_250_C": 18.8, "log10_rate_constant_per_second": {"r²SCAN+rVV10": [9.2, 11.1, 12.3], "rev-vdW-DF2": [11.4, 12.9, "at once"], "optB88-vdW": [6.6, 9.0, 10.5], "HSE06-D3(BJ)": [8.2, 10.3, 11.6], "ωB97M-V": [6.8, 9.1, 10.6], "spread": [4.8, 3.9, null]}}}, "fastest_reaction_by_r²SCAN+rVV10_at_250_C": {"equation": "O–H* + Hf(MeCp)₂Me(OMe) → O–Hf(MeCp)₂Me* + MeOH", "doubts": ["Some of these results are doubtful; see the notes after them."], "sort": "exchange of its OMe with the face's O–H", "lengths_at_its_top_Å": {"O–H, parting": 1.21, "H–O, forming": 1.2, "Hf–O, forming": 2.41}, "reaction_energy_with_the_by_product_in_the_gas_eV": {"r²SCAN+rVV10": 1.26, "rev-vdW-DF2": 1.27, "optB88-vdW": 0.82, "HSE06-D3(BJ)": 1.14, "ωB97M-V": 0.93, "spread": "0.45 eV (36%)"}, "desorption_barrier_of_the_by_product_eV": {"r²SCAN+rVV10": 0.46, "rev-vdW-DF2": 0.4, "optB88-vdW": 0.48, "HSE06-D3(BJ)": 0.43, "ωB97M-V": 0.47, "spread": "0.08 eV (17%)"}, "vibrations": "estimated", "log10_prefactor_per_second_at_250_C": 9.9, "notes_on_the_results": {"doubts": ["Its saddle wasn't followed down to the reactants and the products.", "The search drew one of the face's own O atoms 2.3 Å up, and the energies include that. No barrier to that was calculated.", "The search drew one of the face's own O atoms 2.3 Å up in the products, and the energies include that. No barrier to that was calculated.", "Other bonds changed too, or an inhibitor was pushed up, and the energies include that."]}}, "other_reactions": [{"equation": "O–H* + Hf(MeCp)₂Me(OMe) → O–Hf(MeCp)₂(OMe)* + CH₄", "doubts": ["Some of these results are doubtful; see the notes after them."], "r²SCAN+rVV10": {"reaction_energy_with_the_by_product_in_the_gas_eV": -0.58}, "notes_on_the_results": {"doubts": ["Its saddle wasn't followed down to the reactants and the products.", "The search drew one of the face's own O atoms 2.1 Å up, and the energies include that. No barrier to that was calculated.", "The search drew one of the face's own O atoms 2.3 Å up in the products, and the energies include that. No barrier to that was calculated.", "Other bonds changed too, or an inhibitor was pushed up, and the energies include that."]}}, {"equation": "[C₆H₆N]* + Hf(MeCp)₂Me(OMe) → Me* + [C₆H₆N]Hf(MeCp)₂(OMe), where the inhibitor's group is in square brackets", "doubts": ["Some of these results are doubtful; see the notes after them."], "r²SCAN+rVV10": {"reaction_energy_with_the_by_product_in_the_gas_eV": 0.65}, "notes_on_the_results": {"doubts": ["Other bonds changed too, or an inhibitor was pushed up, and the energies include that."]}}]}}, "comparison": {"about": "These are calculated steps on ideal slabs, and no forecast of whether or where a film grows, even where the methods agree. A rule that we built on such steps called 22 of 50 published cases of selective deposition rightly (44%), where always saying “no selectivity” gets 25. What follows comes from the same states as the rates above. The precursor's uptake is how often an empty site gains it for at least a second. Where the bound molecule stays that long, every collision is assumed to count, less any that a calculated saddle before that state turns back. Otherwise it's the collisions times the chance of its likeliest reaction that leaves its central atom there. It has a range where a product can fall back or carry that atom off, or where the whole molecule, if it ignored its neighbours, would fill most sites but leaves within a second, as the further step that uses that state up takes a second or no time. Where r²SCAN+rVV10 has a by-product leave within that second, its calculated exit is the further step, and gives no range. By our own criterion the inhibitor stays where a lone molecule takes the layer's form within 100 s at 100 Pa, and then can't return to the gas within a second. A form that loses an H to a metal, or an acidic one to a bare metallic nitride's N or a metal's adsorbed O (whose hop to the metal is assumed), stays instead unless it's over 0.2 eV uphill in free energy, with that H adsorbed or gone as H₂ at 0.1 Pa, and always where we lack the H's energy. The layer is then taken to be complete, unless heat removes one of its molecules, or takes one over the top of a scission on a metal (other than a β hydrogen's), within a second, which may only thin it, and the precursor then has no rate. Nor has it where a form that wouldn't last crosses such a top, or loses one of two fragments other than H, sooner than it returns to the gas. Otherwise, where no form stays the surface is taken to be clean, though a few molecules may still break there, and where only another form does, whose layer wasn't calculated, the precursor has no rate. A layer is full by our own cut-off on what a further molecule gains, and a missing molecule's site is as it was before the inhibitor came. Further bonds, cross-links and reactions of a molecule's leftover ligands are left out, and only a few sorts of loss were searched. A form that has given off a by-product is assumed not to return, though on a hydroxylated oxide it might, by taking a neighbouring OH's proton.", "the_inhibitor's_fate": {"Ru(0001)": {"note": "These leave out its decomposition, which has no calculated rate.", "r²SCAN+rVV10": ["stays unless it decomposes", "stays unless it decomposes", "stays unless it decomposes"], "rev-vdW-DF2": ["stays unless it decomposes", "stays unless it decomposes", "stays unless it decomposes"], "optB88-vdW": ["stays unless it decomposes", "stays unless it decomposes", "stays unless it decomposes"]}, "HfO₂": {"r²SCAN+rVV10": ["thins or decomposes", "thins or decomposes", "thins or decomposes"], "rev-vdW-DF2": ["thins or decomposes", "thins or decomposes", "thins or decomposes"], "optB88-vdW": ["thins or decomposes", "thins or decomposes", "thins or decomposes"], "HSE06-D3(BJ)": ["thins or decomposes", "thins or decomposes", "thins or decomposes"], "ωB97M-V": ["reacts too slowly to stay", "thins or decomposes", "thins or decomposes"]}}, "log10_of_the_precursor's_uptake_on_Ru(0001)_over_that_on_HfO₂": {"without the inhibitor": {"r²SCAN+rVV10": ["0.0 to 1.3", 2.6, 3.3], "rev-vdW-DF2": [3.9, 4.4, 4.9], "optB88-vdW": ["0.0 to 1.1", "0.0 to 2.1", 2.8], "spread": [3.9, 4.4, 2.1]}}, "at_250_C": {"the inhibitor": "By r²SCAN+rVV10, on Ru(0001) the inhibitor stays unless it decomposes, and on HfO₂ it thins or decomposes. On Ru(0001) one more molecule would still lower the free energy, by about 0.2 eV, so a real layer may be denser, and may block better. On Ru(0001) no rate is given for the layer's loss by heat. On HfO₂ heat removes a better-held molecule of the layer in very roughly 10^-5 s (C₆H₆N* + H* → aniline, +1.1 eV). What that leaves can differ from the calculated gap. On HfO₂ H₂O removes a better-held molecule of the layer in very roughly 10^-4 s (C₆H₆N* + H₂O → aniline + OH*, -0.2 eV). What that leaves can differ from the calculated gap.", "without the inhibitor": "By r²SCAN+rVV10, on Ru(0001) the precursor binds by 2.5 eV and stays, and is assumed to be taken up at every collision, which is an upper limit, as any barrier on its way in is left out. On Ru(0001) its bound state already has a bond far longer than in the gas, and so is partly reacted. On HfO₂ the precursor is taken up by reacting (O–H* + Hf(MeCp)₂Me(OMe) → O–Hf(MeCp)₂Me* + MeOH), at about 10^1 s⁻¹. On HfO₂ that reaction may have an easier way than the one that is given, so the rate may be too low. Its calculated uptake is at least tenfold faster on Ru(0001) by r²SCAN+rVV10 and rev-vdW-DF2, but left undecided between the two by optB88-vdW. It's over 1 s⁻¹ on both by r²SCAN+rVV10 and optB88-vdW."}}, "run_times": {"about": "Measured hours of all the calculations that this pair draws on, most of which other records share. A card is a GPU.", "programs": ["dft", "dft", "PET-MAD-S 1.6.0", "dft-python", "simple-dftd3 1.7"], "r²SCAN+rVV10": {"core_hours": 1957.71}, "rev-vdW-DF2": {"core_hours": 186.61}, "optB88-vdW": {"core_hours": 211.18}, "HSE06-D3(BJ)": {"core_hours": 38.52, "card_hours": 0.34}, "ωB97M-V": {"core_hours": 264.52, "card_hours": 0.55}, "searches, and other runs": {"core_hours": 756.28, "card_hours": 0.41}}}